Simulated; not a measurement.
{"formula": "Cs4UNp3Se8", "space_group": "R-3m", "property": "electric field gradients and quadrupole couplings", "method": {"name": "r²SCAN+rVV10", "program": "dft", "known_error": "In our tests on 74 crystals, none a known magnet or with a U, 83 quadrupole couplings lay typically 10% from the measured ones, but small ones can be far off, and in four salts with nearly degenerate d orbitals Fe's Mössbauer splittings were mostly 1.6 to 3 times too large."}, "notes": ["The gradients are for atoms at rest. Vzz is the tensor's principal value of largest size. A coupling is the size of eQVzz/h, for the isotope's tabulated quadrupole moment Q (Stone, IAEA, INDC(NDS)-0833, 2021). A site's number counts its element's sites in the structure's order.", "Spin–orbit coupling is left out, which can move the gradients at and beside U and Np. In our tests it moved some heavy elements' by next to nothing, and Bi's in Bi₂Se₃ by over half.", "The gradients are those of the magnetic state, whose order, uneven filling of the orbitals or slight distortion can give a site a gradient or an asymmetry that the structure's symmetry forbids. Where it makes a site's atoms differ, the largest is given. An NQR line leaves out the hyperfine field of that order, which would split it.", "The remaining notes are on the crystal's structure and ground state.", "A partly filled 5f shell has several states in r²SCAN, and a calculation can end in one that is up to 0.1 eV per atom above the lowest, with another gap and another ranking of the magnetic orders.", "The ground state's moments on uranium and neptunium are the spins alone, without the orbital moments that spin–orbit coupling brings. The real moments on uranium and neptunium, and their order, may be quite different, or they may vanish.", "r²SCAN puts the filled 5f levels of uranium and neptunium too high and the empty ones too low, which can close a gap, and then makes its magnetic order unreliable.", "r²SCAN+rVV10 can give a metal moments that are too large, or that the real one lacks, and can choose the wrong order."], "caution": "The crystal's structure or ground state is in some doubt; see the notes after the results.", "structure": {"cell": {"a": 8.663, "c": 25.023}, "sites": [["Cs", "3a", 0, 0, 0], ["Cs", "9e", 0.5, 0, 0], ["U", "3b", 0, 0, 0.5], ["Np", "9d", 0.5, 0, 0.5], ["Se", "6c", 0, 0, 0.2303], ["Se", "18h", 0.1661, 0.8339, 0.5636]], "relaxed_in": "r²SCAN+rVV10", "starting_structure": "a calculated one from the Alexandria database"}, "values": {"sites": {"Cs1": {"Vzz_1e21_V_per_m2": -13.1, "asymmetry": 0.0, "Vzz_axis": "along c", "isotope": "133Cs", "quadrupole_coupling_size_MHz": 1.09, "highest_NQR_line_MHz": 0.233}, "Cs2": {"Vzz_1e21_V_per_m2": -13.2, "asymmetry": 0.04, "Vzz_axis": "along c", "isotope": "133Cs", "quadrupole_coupling_size_MHz": 1.1, "highest_NQR_line_MHz": 0.235}, "U": {"Vzz_1e21_V_per_m2": null}, "Np": {"Vzz_1e21_V_per_m2": null}, "Se1": {"Vzz_1e21_V_per_m2": null}, "Se2": {"Vzz_1e21_V_per_m2": null}}}, "ground_state": {"method": "r²SCAN+rVV10", "program": "dft", "energy_above_hull_meV_per_atom": 0, "magnetic_order": "ferromagnetic"}, "notes_on_the_results": {"notes": ["In 10²¹ V/m², Vzz comes out as +5.89 (asymmetry 0.00) at U and +10.7 (asymmetry 0.25) at Np. That isn't given as a value, since the f shell may be partly filled, and this calculation can't be relied on for which of its orbitals are filled.", "In 10²¹ V/m², Vzz comes out as −0.47 (asymmetry 0.00) at Se1 and −0.41 (asymmetry 0.22) at Se2. That isn't given as a value, since it changes much with the k-points.", "The remaining notes are on the crystal's structure and ground state.", "The ground state's bands, in r²SCAN+rVV10, touch or overlap only slightly, and that functional can close a real gap.", "Spin–orbit coupling takes the ground state's density of states at the Fermi level from 0.04 to 0.20 per eV per atom."]}, "run_times": {"this_property": ["r²SCAN+rVV10 single point with electric field gradients, 2 runs (16 atoms, spin-polarised): 4.1 min (196 k-points) and 5.2 min (432 k-points) on 16 vCPUs (Intel Xeon)."]}}